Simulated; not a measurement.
{"formula": "NiGa(BO3)2", "space_group": "P-1", "property": "lattice thermal conductivity", "of": {"temperature_K": 600}, "method": {"name": "the phonons' Boltzmann equation with three-phonon, four-phonon and isotope scattering but none by spins, and wave-like tunnelling between branches, on forces from r²SCAN+U", "program": "The DFT code, phono3py 4.13 and FourPhonon 1.3, with our own scripts for the force constants", "known_error": "In our test of r²SCAN near 300 K on 44 crystals that are bonded in three dimensions, it lay typically 13% above single crystals' measured values and 50% above polycrystals', and one in ten was off by a factor of 2. None of those was a metal or a magnet, or held hydrogen."}, "notes": ["The crystal is taken as perfectly ordered, and any mixing of its elements on one kind of site, as in a solid solution, would usually lower the conductivity, and greatly if their masses differ widely.", "The conductivity is a mean over directions, for the perfect lattice as it is at 0 K, whether or not that survives to this temperature.", "The forces are those of the antiferromagnetic state that was calculated, at 0 K. Heat that the spins carry is left out, and so is their scattering of phonons. That scattering would lower the lattice's part, above all where the spins are disordered. In our test at 300 K, MnF₂, MnO and MnTe, and NiO and Fe₂O₃ with a U, came out at 0.7 to 1.4 times their measured conductivities, but Cr₂O₃ at 3.4 times.", "The strongest bonds set the cubic forces' share, which says little of a loosely held atom.", "The carriers' medians are weighted by the heat that each mode carries, and that of the free path needn't be the product of the other two. These medians follow whichever modes still carry the heat, so more scattering can raise them.", "Branches are counted from the lowest at each wavevector.", "The phonons' mesh has 891 wavevectors, and a listed mode's share of the heat is that of all its equivalent wavevectors together. The modes nearest Γ also stand for the longer waves that the mesh misses, so their shares, and those of the lowest frequencies, depend on the mesh.", "Tunnelling between branches is in the conductivity, and is left out of the shares of the heat and of the medians.", "An element's sites are numbered in the order in which the structure lists them.", "The heat capacity and the diffusivity too are the vibrations' alone.", "Wavevectors q are in the reciprocal axes of the conventional cell.", "The remaining notes are on the crystal's structure and ground state.", "In our tests on oxides, the gap in r²SCAN with a U missed measured ones by 0.5 eV on average, and was about as often too wide as too narrow.", "r²SCAN+U can choose the wrong magnetic order, or give one to a crystal that really has none.", "With a U, an order of the d orbitals can distort a crystal far more than it really does."], "caution": "Some of these results are doubtful; see the notes after them.", "structure": {"cell": {"a": 4.498, "b": 4.539, "c": 5.34, "alpha": 89.67, "beta": 65.57, "gamma": 61.73}, "sites": [["Ni", "1a", 0, 0, 0], ["Ga", "1g", 0, 0.5, 0.5], ["B", "2i", 0.4901, 0.7566, 0.2446], ["O", "2i", 0.1947, 0.0555, 0.2426], ["O", "2i", 0.2045, 0.2399, 0.7551], ["O", "2i", 0.4808, 0.4617, 0.2578]], "relaxed_in": "r²SCAN+U (U = 2.4 eV on Ni)", "starting_structure": "a calculated one from the Alexandria database"}, "values": {"conductivity_W_per_m_K": 6.5, "conductivity_by_axis_W_per_m_K": {"a": 7.9, "b": 6.7, "c": 6.2}, "principal_conductivities_W_per_m_K": [4.9, 6.3, 8.2], "isotopically_pure_conductivity_W_per_m_K": 6.5, "conductivity_in_100_nm_grains_W_per_m_K": 5.3, "conductivity_by_axis_within_one_100_nm_grain_W_per_m_K": {"a": 6.6, "b": 5.6, "c": 5.0}, "frequency_below_which_heat_is_carried_in_100_nm_grains_cm-1": {"50%": 132, "90%": 325}, "percent_of_heat_by_the_lowest_three_branches_in_100_nm_grains": 72, "lattice_thermal_diffusivity_mm2_per_s": 1.6, "isochoric_heat_capacity_MJ_per_m3_K": 4.11, "heat_carriers": {"median_free_path_nm": 15, "median_speed_km_per_s": 4.2, "median_lifetime_ps": 2.9, "percent_of_heat_capacity_that_carries_half_the_heat": 1.1}, "frequency_below_which_heat_is_carried_cm-1": {"50%": 117, "90%": 302}, "percent_of_heat_by_frequency_cm-1": {"0 to 50": 9, "50 to 100": 32, "100 to 150": 27, "150 to 200": 10, "200 to 250": 6, "250 to 300": 5, "300 to 350": 4, "350 to 400": 2, "over 400": 4}, "percent_of_heat_by_branch": {"1": 26, "2": 25, "3": 27, "4": 3, "5": 2, "6": 3, "7 to 30": 15}, "modes_that_carry_the_most_heat": [{"branch": 3, "at": "q = (0, 0, 1/9)", "equivalent_wavevectors": 2, "frequency_cm-1": 57, "speed_km_per_s": 7.1, "lifetime_ps": 27, "percent_of_heat": 4.2}, {"branch": 3, "at": "q = (1/11, 0, 0)", "equivalent_wavevectors": 2, "frequency_cm-1": 74, "speed_km_per_s": 8.8, "lifetime_ps": 8.6, "percent_of_heat": 2.1}, {"branch": 3, "at": "q = (1/11, 1/9, 0)", "equivalent_wavevectors": 2, "frequency_cm-1": 85, "speed_km_per_s": 9.4, "lifetime_ps": 6.5, "percent_of_heat": 2.0}, {"branch": 2, "at": "q = (1/11, 0, 1/9)", "equivalent_wavevectors": 2, "frequency_cm-1": 41, "speed_km_per_s": 4.9, "lifetime_ps": 17, "percent_of_heat": 1.3}, {"branch": 3, "at": "q = (1/11, 1/9, 1/9)", "equivalent_wavevectors": 2, "frequency_cm-1": 84, "speed_km_per_s": 8.3, "lifetime_ps": 6.0, "percent_of_heat": 1.3}, {"branch": 2, "at": "q = (1/11, 1/9, 0)", "equivalent_wavevectors": 2, "frequency_cm-1": 47, "speed_km_per_s": 5.3, "lifetime_ps": 13, "percent_of_heat": 1.3}, {"branch": 1, "at": "q = (1/11, 0, 1/9)", "equivalent_wavevectors": 2, "frequency_cm-1": 35, "speed_km_per_s": 4.2, "lifetime_ps": 19, "percent_of_heat": 1.1}, {"branch": 3, "at": "q = (0, 1/9, −1/9)", "equivalent_wavevectors": 2, "frequency_cm-1": 86, "speed_km_per_s": 7.8, "lifetime_ps": 5.4, "percent_of_heat": 1.0}], "heat_capacity_weighted_anharmonic_linewidth_percent_of_frequency": 2.6, "cubic_forces_at_classical_thermal_displacements_percent_of_harmonic": 19, "four_phonon_percent_of_heat_carrying_phonons_scattering": 6, "tunnelling_percent_of_conductivity": 9}, "ground_state": {"method": "r²SCAN+U", "program": "dft", "energy_above_hull_meV_per_atom": 60, "magnetic_order": "antiferromagnetic"}, "notes_on_the_results": {"notes": ["The force constants were fitted to the forces in 70 randomly displaced supercells, without the long-range forces of Born charges, which couldn't be calculated.", "The direction of the lowest principal value lies 25° from the normal to a and c.", "The conductivity would be 6% higher without four-phonon scattering, and 1% higher in the relaxation-time approximation.", "Our own correction for the longest sound waves, which phono3py's mesh samples poorly, gives 11% of the conductivity.", "The grains' walls are taken to scatter every phonon. The conductivity in grains includes 0.56 W/(m K) of tunnelling, which was calculated again with the walls' scattering added to the modes' widths. The values by axis within one grain include tunnelling.", "Tunnelling isn't calculated again for the mean values without four-phonon scattering and with one isotope of each element, but is held at 0.55 W/(m K).", "By the fitted force constants, the lowest optical mode at Γ is 217 cm⁻¹, with 58% of its kinetic energy on Ga, 29% on Ni and 12% on O; and the lowest mode of the waves that double the cell, at q = (0, 0, 1/2), is 130 cm⁻¹, with 63% of its kinetic energy on Ga and 30% on O (11% on O1 and 10% on O3). A mode can be low because its atoms are heavy, so these shares needn't show which atom is held most loosely.", "A separate calculation of its harmonic spectrum, by frozen waves, found no imaginary mode at its own wavevectors.", "The remaining notes are on the crystal's structure and ground state.", "The crystal's relaxation began in space group R-3 with 10 atoms in the primitive cell, and didn't keep that symmetry."]}, "run_times": {"this_property": ["Drawing of randomly displaced supercells: 2 s on 4 vCPUs (Intel Xeon).", "r²SCAN+U single point, 74 runs (spin-polarised): from 14 s (60 atoms, 2×2×2 k-mesh) to 1.9 min (100 atoms, 3×3×3 k-mesh) on 16 vCPUs, summing to 49 min.", "PBEsol+U single point, 4 runs (20 atoms, spin-polarised): from 5 s (30 k-points, light settings) to 9 s (60 k-points) on 4 vCPUs (AMD EPYC), summing to 27 s.", "PBEsol+U single point (20 atoms, 540 k-points, spin-polarised): 21 s on 16 vCPUs (AMD EPYC).", "PBEsol+U search for the lowest filling of the orbitals, 2 runs (20 atoms, 18 k-points, spin-polarised, light settings): 5 to 6 s each on 4 vCPUs (AMD EPYC).", "PBEsol+U relaxation, 2 runs (20 atoms, spin-polarised): 27 s (120 k-points, 11 steps) and 45 s (224 k-points, 6 steps) on 16 vCPUs.", "PBEsol+U single point with band energies (20 atoms, 540 k-points, bands at 622 k-points, spin-polarised): 72 s on 16 vCPUs (Intel Xeon).", "phono3py and FourPhonon, phonon Boltzmann transport with three-phonon scattering and randomly sampled four-phonon processes, after a fit of force constants to given forces (10 atoms, 891 three-phonon q-points): 8.0 min on 16 vCPUs (Intel Xeon).", "Together these used 16 vCPU-hours."]}}